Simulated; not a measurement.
{"formula": "Al3O3N", "space_group": "R-3m", "property": "point defect", "of": {"defect": "C on O's site"}, "method": {"name": "HSE06 supercell at one k-point, with the atoms held where r²SCAN left them after a search in PBEsol, and corrected for its size", "program": "VASP 6.6.1, with our DFT code for the band gap and the permittivities, and pydefect 0.10.1 for the correction"}, "notes": ["Charges from +4 to −2 were calculated, in a supercell of 84 atoms whose images lie 9.8 Å apart. There, at one mean-value k-point, away from Γ, VASP relaxed 22 defect structures with PBEsol, and then, with r²SCAN, the best at each charge that the defect held. A relaxation stops, often at its first step in the second functional, once it is predicted to gain under 4 meV more in the first or 8 meV in the second, and that gain is counted. One that runs out of steps may have up to 50 meV left. The size correction (after Kumagai and Oba) uses a static permittivity of 9.6 to 10.2 by axis.", "The remaining notes are on the crystal's structure and ground state.", "The gap in r²SCAN is typically 20 to 30% too narrow, by our tests."], "caution": "Some of these results are doubtful; see the notes after them.", "structure": {"cell": {"a": 5.617, "c": 13.954}, "sites": [["Al", "3a", 0, 0, 0], ["Al", "6c", 0, 0, 0.3675], ["Al", "9d", 0.5, 0, 0.5], ["O", "18h", 0.1579, 0.8421, 0.0826], ["N", "6c", 0, 0, 0.2376]], "relaxed_in": "r²SCAN", "starting_structure": "a calculated one from the Materials Project"}, "values": {"host_band_gap_eV": 5.85, "stable_charges": [4, 3, 2, 1, 0, -1, -2], "further_charges_may_be_stable": true, "transition_levels": [{"charges": "+4/+3", "above_valence_band_eV": 0.49, "below_conduction_band_eV": 5.36}, {"charges": "+3/+2", "above_valence_band_eV": 0.94, "below_conduction_band_eV": 4.91}, {"charges": "+2/+1", "above_valence_band_eV": 1.19, "below_conduction_band_eV": 4.66}, {"charges": "+1/0", "above_valence_band_eV": 2.3, "below_conduction_band_eV": 3.56}, {"charges": "0/-1", "above_valence_band_eV": 2.41, "below_conduction_band_eV": 3.44}, {"charges": "-1/-2", "above_valence_band_eV": 3.84, "below_conduction_band_eV": 2.01}]}, "ground_state": {"method": "r²SCAN", "program": "our DFT code", "energy_above_hull_meV_per_atom": 57, "magnetic_order": "none"}, "notes_on_the_results": {"notes": ["VASP then ran HSE06 on seven of the defect's structures and on the perfect cell, with the atoms held. Those are the states that were stable in r²SCAN or might become so, and the hybrid hasn't tested any other charge. The valence-band top is the perfect cell's highest level, moved by r²SCAN's step from its k-point to the true top, and the gap of 5.9 eV is HSE06's by our DFT code.", "As the Fermi level rises through the gap, the defect's charge goes from +4 to +3, then +2, then +1, then 0, then −1, then −2. (+4/+3) lies 0.49 eV above the valence-band top and 5.36 eV below the conduction-band bottom. (+3/+2) lies 0.94 eV above the valence-band top and 4.91 eV below the conduction-band bottom. (+2/+1) lies 1.19 eV above the valence-band top and 4.66 eV below the conduction-band bottom. (+1/0) lies 2.30 eV above the valence-band top and 3.56 eV below the conduction-band bottom. (0/−1) lies 2.41 eV above the valence-band top and 3.44 eV below the conduction-band bottom. (−1/−2) lies 3.84 eV above the valence-band top and 2.01 eV below the conduction-band bottom.", "Counting from the valence-band top, the study from r²SCAN's energies, in the same gap, has (+4/+3) at 0.49 eV; (+3/+2) at 0.91 eV; (+2/+1) at 1.20 eV; (+1/0) at 2.38 eV; (0/−1) at 2.42 eV; (−1/−2) at 4.07 eV.", "At a charge of −2, it has 4 Al at 1.81 to 1.90 Å, where O had 4 Al at 1.84 to 1.97 Å. At a charge of −1, with one unpaired electron and 59% of the atoms' spin on one C, it has 4 Al at 1.85 to 1.98 Å, where O had 4 Al at 1.84 to 1.97 Å. At a charge of 0, it has 4 Al at 1.89 to 2.28 Å and 1 N at 1.99 Å, where O had 4 Al at 1.84 to 1.97 Å, and lies 0.4 Å off the site. At a charge of +1, with one unpaired electron and 66% of the atoms' spin on one C, it has 1 N at 1.61 Å and 3 Al at 1.92 to 2.11 Å, where O had 4 Al at 1.84 to 1.97 Å (of which 1 Al is now 2.73 Å away), and lies 0.7 Å off the site. At a charge of +2, it has 1 N at 1.43 Å and 2 Al at 1.98 to 2.04 Å, where O had 4 Al at 1.84 to 1.97 Å (of which 2 Al are now 2.20 to 3.04 Å away), and lies 1.0 Å off the site.", "At a charge of +4, HSE06 leaves a force of 0.8 eV/Å, net of any in the perfect cell, on an atom, so that state might gain up to some tenths of an eV by relaxing.", "No charge more positive than +4 was calculated, though it may reach one, so a level may be missing. Only the nearest neighbours are listed, so longer bonds may be left out.", "The charge 0 is stable by only 0.06 eV, which is within this method's error, so it may not be stable at all. In the study in r²SCAN, the last hole at a charge of +4 and +3 is bound hardly more deeply, if at all, than one that traps itself in the perfect crystal, which gains 0.80 eV with its self-interaction avoided. So it may belong or pass to the host, and those charges may not be stable. HSE06 often makes so wide a gap too narrow, by a few tenths of an eV or, in the widest, by over 2 eV, so levels may lie further from one edge or both than is given, and one just inside the true gap may be missed.", "Another form of this crystal is 4 meV per atom lower, so this one may be unstable to a distortion that this supercell can't hold."], "on_the_method": {"known_error": "Only two deep acceptors' levels were checked, which were 0.06 and 0.13 eV deeper than measured."}}, "run_times": {"this_property": ["Our DFT code, r²SCAN single point (14 atoms, 4×4×4 k-mesh): 5 s on 4 vCPUs (AMD EPYC).", "Our DFT code, HSE06 single point (14 atoms, 50 k-points): 9 s on 16 vCPUs (AMD EPYC).", "Our DFT code, r²SCAN single point with band energies (14 atoms, 5×5×5 k-mesh, bands at 4 k-points): 9 s on 4 vCPUs (AMD EPYC).", "Our DFT code, r²SCAN DFPT Γ-point phonons, permittivity and Born charges with their ground state (14 atoms, 4×4×4 k-mesh, further k-points of its own for the field's response): 13 s on 16 vCPUs (AMD EPYC).", "pydefect, finite-size charge corrections, 30 runs: 2 to 9 s each on 4 vCPUs, summing to 2.5 min.", "Its runs, timed or not, include those on the perfect crystal, and the semilocal search for the defect's structures."]}}